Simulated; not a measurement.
{"formula": "C7H9LiO9S", "space_group": "P-1", "property": "Bader charges", "method": {"name": "r²SCAN+rVV10, with Bader's analysis of the density", "program": "our DFT code", "known_error": "In our tests on over 100 crystals, our DFT code's and VASP's mean charges of an element differed by 0.01 e in the median, and by about 0.3 e at most, in perchlorates, where our DFT code's match a calculation with all the electrons."}, "notes": ["Sites are numbered by element in the order of the structure's list, and are given only where an element's atoms differ by 0.05 e or more.", "A Bader charge is not an oxidation state: in a salt it's usually smaller, and in an alloy it also counts how the atoms share the space.", "Our own script averages the atoms' charges, and gives any maximum of the density on a bond between two like atoms of a non-metal or metalloid to those atoms.", "The remaining notes are on the crystal's structure and ground state.", "In a crystal of molecules, the gap in r²SCAN+rVV10 was typically 35 to 45% narrower than by G₀W₀ in our tests."], "values": {"mean_charges_e": {"Li": 0.91, "H": 0.52, "C": 0.39, "O": -1.3, "S": 3.41}, "charges_of_unlike_sites_e": {"H1": 0.64, "H2": 0.65, "H3": 0.64, "H4": 0.65, "H5": 0.1, "H6": 0.64, "H7": 0.64, "H8": 0.11, "H9": 0.65, "C1": 0.01, "C2": 1.63, "C3": 0.61, "C4": 0.02, "C5": 0.6, "C6": 0.01, "C7": -0.18, "O1": -1.28, "O2": -1.28, "O3": -1.23, "O4": -1.21, "O5": -1.27, "O6": -1.4, "O7": -1.21, "O8": -1.44, "O9": -1.41}, "mean_basin_volumes_Å3": {"Li": 3.1, "H": 2.7, "C": 8.2, "O": 17.6, "S": 5.1}}, "structure": {"cell": {"a": 6.388, "b": 8.286, "c": 10.566, "alpha": 99.52, "beta": 105.42, "gamma": 103.41}, "sites": [["Li", "2i", 0.1557, 0.4284, 0.2008], ["H", "2i", 0.0712, 0.6044, 0.4306], ["H", "2i", 0.1072, 0.1109, 0.1401], ["H", "2i", 0.126, 0.799, 0.0066], ["H", "2i", 0.117, 0.2488, 0.9742], ["H", "2i", 0.1173, 0.8287, 0.3273], ["H", "2i", 0.1772, 0.4482, 0.7931], ["H", "2i", 0.1806, 0.6062, 0.7279], ["H", "2i", 0.4002, 0.3296, 0.5932], ["H", "2i", 0.4134, 0.9382, 0.8578], ["C", "2i", 0.1889, 0.9095, 0.429], ["C", "2i", 0.224, 0.1636, 0.3318], ["C", "2i", 0.2135, 0.8354, 0.5379], ["C", "2i", 0.2555, 0.087, 0.449], ["C", "2i", 0.3081, 0.9396, 0.6706], ["C", "2i", 0.3482, 0.1919, 0.5791], ["C", "2i", 0.3743, 0.1177, 0.6891], ["O", "2i", 0.0371, 0.2336, 0.0407], ["O", "2i", 0.0809, 0.5055, 0.7397], ["O", "2i", 0.14, 0.0491, 0.2135], ["O", "2i", 0.1533, 0.6658, 0.5258], ["O", "2i", 0.2678, 0.3183, 0.3411], ["O", "2i", 0.2988, 0.3142, 0.8805], ["O", "2i", 0.3265, 0.8566, 0.7705], ["O", "2i", 0.332, 0.6053, 0.1514], ["O", "2i", 0.4336, 0.8472, 0.0548], ["S", "2i", 0.4853, 0.2555, 0.8522]], "relaxed_in": "r²SCAN+rVV10", "starting_structure": "a measured one from the Crystallography Open Database"}, "ground_state": {"method": "r²SCAN+rVV10", "program": "our DFT code", "energy_above_hull_meV_per_atom": 120, "magnetic_order": "none"}, "notes_on_the_results": {"notes": ["The basins leave out 2% of the cell, where the density is under 0.001 electrons per bohr³.", "The remaining notes are on the crystal's structure and ground state.", "Its volume ends 5% smaller than in the measured structure from which it began. The calculation leaves out thermal and zero-point expansion."]}, "run_times": {"this_property": ["Our DFT code, r²SCAN+rVV10 single point with Bader charges (54 atoms, 72 k-points): 22 s on 16 vCPUs (AMD EPYC)."]}}